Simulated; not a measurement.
{"material": "amorphous Al₂O₃", "defect": "Pd in place of Al", "method": "These results are calculated by density functional theory, in the hybrid HSE06 unless a key names another functional. The film is modelled by 6 periodic cells, with no surface, which were chosen from 8 for a low energy and a wide gap. First the learned potential PET-MAD-S 1.6 quenched them from the melt at about 60 K/ps, with springs to keep hot anions from pairing. r²SCAN then aged each by keeping whichever of over 100 local disturbances lowered it, and r²SCAN+rVV10 relaxed it to zero stress. Plain r²SCAN then relaxed its atoms once more. Each site is a random Al atom of a cell. The film only relaxes about the defect, and isn't melted or annealed with it, so an impurity that was there during growth may be bonded otherwise. Our plane-wave PAW DFT code relaxed each charge at fixed volume and spin, first in r²SCAN (500 eV) from distorted starts and from the neighbouring charges' structures, and then in HSE06 (450 eV) from the best of those, at the k-point (¼, ¼, ¼), with Γ too for the band edges. Spin–orbit coupling and zero-point motion are left out. Charged cells have Kumagai and Oba's correction, and vertical levels that of Gake et al., both in our own code, with the film's dielectric constants from perturbation theory in r²SCAN, at Γ in one to three of its cells.", "known_error": "In our tests, mostly on vacancies, H and main-group guests in oxides and nitrides, a site's thermodynamic level in HSE06 moved by 0.05 eV in VASP at the same structures (root mean square), by 0.2 in a cell four times as large, and by 0.2 with 60% more starts, which moved a mean of six sites by 0.1. Most hardly moved, and a few by 1 eV or more. Those starts moved HSE06's vertical levels by 0.4 eV, and formation energies in both HSE06 and r²SCAN by 0.2, apart from two sites in Si₃N₄. Where we compared them, HSE06's gaps of such cells lay from about 1.5 eV under measured ones (SiO₂ and AlN) to about 1 over (Nb₂O₅), so whether a level near an edge is in a real film's gap isn't settled.", "check_against_measurements": "In HSE06, eleven vertical levels in amorphous oxides were 0.9 eV from measured absorption, photoemission and detrapping energies (root mean square), which misses our bar of 0.6, though an absorption also has the attraction that these leave out. The error in a change was 1.2 eV, against 2.1 for predicting none. HSE06's thermodynamic levels in two silicate glasses failed against redox potentials in melts: under 80% of pairs were in order, and changes were worse than predicting none. A melt compensates each charge and these cells don't, and the errors follow the defect's charge, by about 1 eV for each unit.", "definitions": "A level is the Fermi level at which two relaxed charges are equal in energy, whatever barrier lies between them. A vertical level keeps the atoms of its first charge, and has no attraction between electron and hole. Each method's edges are its own highest filled and lowest empty levels of the same cell with nothing added. They can be tail states, and they and the film's own traps can lie on the miscoordinated atoms that a fast quench leaves. U is the level at which a charge gains an electron less that at which it loses one. It is given only at sites where every carrier is on or beside the defect, and the spin on the Pd changes in both steps with no bond between anions made or broken, so its mean needn't be the difference of the mean levels. A carrier counts as spread if under about half of it lies in a sphere of 15 atoms' volume. So small a cell can't hold a shallow, hydrogen-like state. A state with no unpaired electron is spin-restricted. Each method has its own state of each charge, which is the lowest that it found, except that one with a spread carrier has to be 0.7 eV lower to count, and one with a carrier trapped elsewhere 0.5 eV. Charges that weren't tried can be lower, as the film itself can trap further carriers. A bond is any contact within 0.45 Å of the covalent radii's sum that no third atom bridges at over 80°. Formation energies have the Fermi level at the method's own valence edge, and exchange atoms with fcc Pd and fcc Al. They leave out what the glass itself gained, where undoing the defect shows a gain. If the Pd held all the change, its formal valence would be the charge plus 3. An atom's spin or share is that in its Voronoi cell.", "charges_tried": ["+1", "0", "−1", "−2", "−3"], "site": "6 of 6", "place_angstrom": [8.01, 4.48, 5.14], "bonds_of_the_Al_that_was_there_in_r2scan": "O at 1.78, O at 1.86, O at 1.88, O at 1.88, O at 1.91 Å", "the_host_cells_atoms_by_number_of_bonds_in_r2scan": {"Al": {"4": 23, "5": 18, "6": 3}, "O": {"2": 2, "3": 60, "4": 4}}, "structure_before_relaxing_made_from_the_r2scan_host": {"lattice_angstrom": [[10.379, -0.126, -0.168], [-0.122, 10.994, 0.298], [-0.164, 0.294, 10.325]], "positions_angstrom": {"Al1": [9.37, 5.5, 9.98], "Al2": [4.65, 4.14, 8.92], "Al3": [6.24, 9.67, 0.53], "Al4": [5.31, 1.0, 8.33], "Al5": [2.15, 4.43, 6.67], "Al6": [9.16, 10.41, 7.39], "Al7": [10.15, 7.38, 1.06], "Al8": [6.72, 7.25, 6.27], "Al9": [5.57, 5.66, 3.26], "Al10": [0.75, 8.6, 6.04], "Al11": [1.83, 10.7, 7.97], "Al12": [3.55, 9.36, 9.43], "Al13": [1.16, 7.33, 8.89], "Al14": [2.05, 1.73, 5.33], "Al15": [7.47, 1.43, 6.8], "Al16": [10.28, 11.08, 3.56], "Al17": [8.65, 8.2, 3.78], "Al18": [3.04, 5.98, 4.01], "Al19": [3.95, 3.55, 1.84], "Al20": [4.0, 6.62, 7.93], "Al21": [2.92, 0.42, 2.65], "Al22": [7.67, 2.97, 0.29], "Al23": [0.22, 1.63, 0.87], "Al24": [8.55, 0.62, 9.44], "Al25": [1.61, 8.7, 3.57], "Al26": [1.1, 4.72, 2.21], "Al27": [7.91, 8.29, 9.04], "Al28": [9.87, 2.8, 3.22], "Al29": [7.86, 5.78, 2.03], "Al30": [0.35, 6.05, 4.68], "Al31": [4.38, 8.55, 2.34], "Al32": [7.7, 0.39, 2.15], "Al33": [0.78, 10.07, 10.88], "Al34": [10.03, 5.36, 7.37], "Al35": [4.69, 3.72, 5.64], "Al36": [6.99, 10.04, 4.84], "Al37": [2.98, 2.4, 10.17], "Al38": [3.97, 9.02, 6.15], "Al39": [5.11, 0.81, 4.88], "Al40": [5.52, 6.89, 0.17], "Al41": [7.06, 4.31, 7.69], "Al42": [6.58, 2.65, 3.2], "Al43": [0.52, 2.28, 8.1], "O44": [4.55, 5.19, 4.71], "O45": [7.18, 8.22, 4.81], "O46": [6.41, 8.48, 9.95], "O47": [0.77, 9.97, 4.61], "O48": [6.97, 5.53, 6.29], "O49": [1.69, 1.3, 7.05], "O50": [0.57, 3.09, 1.83], "O51": [8.92, 2.34, 10.09], "O52": [8.6, 4.95, 8.4], "O53": [5.81, 9.51, 2.21], "O54": [10.44, 4.52, 3.46], "O55": [5.61, 1.06, 6.58], "O56": [8.2, 3.13, 3.87], "O57": [7.76, 3.13, 6.46], "O58": [5.17, 9.98, 5.28], "O59": [2.89, 7.78, 8.69], "O60": [2.81, 4.63, 2.67], "O61": [3.76, 3.77, 0.11], "O62": [8.71, 7.18, 10.12], "O63": [7.9, 10.87, 6.22], "O64": [0.64, 3.85, 7.33], "O65": [8.39, 4.48, 0.94], "O66": [7.63, 10.67, 0.83], "O67": [3.2, 5.08, 7.87], "O68": [5.5, 3.97, 2.48], "O69": [1.29, 2.3, 9.73], "O70": [0.74, 8.18, -0.24], "O71": [4.92, 7.58, 6.72], "O72": [1.93, 5.6, 5.42], "O73": [5.42, 2.56, 4.56], "O74": [4.33, 7.06, 3.25], "O75": [9.32, 1.2, 2.35], "O76": [6.41, 3.8, 9.38], "O77": [3.05, 9.62, 2.83], "O78": [6.94, 1.99, 1.59], "O79": [3.31, 0.85, 4.36], "O80": [7.06, 1.18, 8.53], "O81": [4.19, 8.06, 0.6], "O82": [9.46, 1.14, 7.66], "O83": [2.98, 3.16, 5.77], "O84": [8.5, 10.0, 3.59], "O85": [2.47, 8.45, 5.41], "O86": [6.21, 6.28, 1.62], "O87": [0.34, 5.85, 1.19], "O88": [2.14, 10.47, 9.74], "O89": [10.05, 7.63, 4.68], "O90": [1.61, 6.89, 3.4], "O91": [10.93, 8.78, 1.91], "O92": [3.58, 1.74, 1.61], "O93": [5.32, 3.91, 7.24], "O94": [10.02, 11.2, 10.48], "O95": [4.12, 2.17, 8.88], "O96": [3.39, 10.0, 7.56], "O97": [0.5, 5.73, 9.14], "O98": [4.87, 10.58, 9.69], "O99": [1.16, 11.48, 2.37], "O100": [6.63, 0.63, 3.67], "O101": [5.1, 6.08, 9.18], "O102": [7.79, 7.94, 7.4], "O103": [0.53, 7.24, 7.24], "O104": [0.4, 9.88, 7.29], "O105": [7.31, 5.49, 3.72], "O106": [0.53, 1.77, 4.43], "O107": [8.49, 9.93, 8.92], "O108": [8.81, 7.24, 2.33], "O109": [9.52, 5.26, 5.68], "Pd110": [8.01, 4.48, 5.14]}}, "gap_in_hse06_ev": 5.28, "gap_in_r2scan_ev": 4.16, "levels": [{"charges": "+1/0", "above_valence_edge_in_hse06_ev": 0.87, "below_conduction_edge_in_hse06_ev": 4.4, "above_valence_edge_in_r2scan_ev": 0.26}, {"charges": "0/−1", "above_valence_edge_in_hse06_ev": 2.26, "below_conduction_edge_in_hse06_ev": 3.02, "above_valence_edge_in_r2scan_ev": 1.66}, {"charges": "−1/−2", "above_valence_edge_in_hse06_ev": 3.94, "below_conduction_edge_in_hse06_ev": 1.34, "above_valence_edge_in_r2scan_ev": 3.14}, {"charges": "−2/−3", "above_valence_edge_in_hse06_ev": 5.43, "below_conduction_edge_in_hse06_ev": -0.15, "above_valence_edge_in_r2scan_ev": 4.3, "notes_on_hse06": ["Here it lies above the conduction edge, so charge −3 is at best metastable."]}], "vertical_levels": [{"from_charge": "+1", "to_charge": "0", "above_valence_edge_in_hse06_ev": 2.15, "below_conduction_edge_in_hse06_ev": 3.13}, {"from_charge": "0", "to_charge": "+1", "above_valence_edge_in_hse06_ev": -0.24, "below_conduction_edge_in_hse06_ev": 5.52, "notes_on_hse06": ["Here it lies within the valence band."]}, {"from_charge": "0", "to_charge": "−1", "above_valence_edge_in_hse06_ev": 3.9, "below_conduction_edge_in_hse06_ev": 1.37}, {"from_charge": "−1", "to_charge": "0", "above_valence_edge_in_hse06_ev": -0.16, "below_conduction_edge_in_hse06_ev": 5.44, "notes_on_hse06": ["Here it lies within the valence band."]}, {"from_charge": "−1", "to_charge": "−2", "above_valence_edge_in_hse06_ev": 5.62, "below_conduction_edge_in_hse06_ev": -0.34, "notes_on_hse06": ["Here it lies within the conduction band."]}, {"from_charge": "−2", "to_charge": "−1", "above_valence_edge_in_hse06_ev": 2.34, "below_conduction_edge_in_hse06_ev": 2.93}, {"from_charge": "−2", "to_charge": "−3", "above_valence_edge_in_hse06_ev": 7.16, "below_conduction_edge_in_hse06_ev": -1.88, "notes_on_hse06": ["Here it lies within the conduction band."]}, {"from_charge": "−3", "to_charge": "−2", "above_valence_edge_in_hse06_ev": 3.24, "below_conduction_edge_in_hse06_ev": 2.04}], "u_by_charge_in_hse06_ev": {"0": 1.38, "−1": 1.68, "−2": 1.5}, "states_in_hse06": [{"charge": "+1", "unpaired_electrons": 0, "carriers": "on or beside the defect", "lowest_of_the_charges_tried_at_fermi_levels": "below 0.87 eV", "formation_energy_in_r2scan_ev": 7.74, "correction_included_in_hse06_ev": 0.4, "bonds_of_the_added_Pd": "O at 1.92, O at 1.95, O at 1.96, O at 1.96, O at 1.97 Å", "other_minima": [{"uncorrected_energy_over_this_in_hse06_ev": 0.34, "unpaired_electrons": 2}], "unpaired_electrons_tried_in_either_method": [0, 2, 4], "starts": {"HSE06": 2, "r²SCAN": 20}, "largest_force_ev_per_angstrom": 0.01, "relaxed_positions_of_atoms_that_moved_over_0.15_angstrom": {"O48": [7.0, 5.62, 6.45], "O57": [7.87, 3.11, 6.65], "O73": [5.58, 2.66, 4.67], "Pd110": [7.78, 4.39, 5.15]}}, {"charge": "0", "unpaired_electrons": 1, "carriers": "on or beside the defect", "lowest_of_the_charges_tried_at_fermi_levels": "above 0.87 eV and below 2.26 eV", "formation_energy_in_r2scan_ev": 8.0, "bonds_of_the_added_Pd": "O at 1.97, O at 1.97, O at 1.99, O at 2.00, O at 2.11 Å", "atoms_with_most_spin": [{"atom": "Pd110", "spin": 0.6}, {"atom": "O109", "spin": 0.25, "from_the_added_atom_angstrom": 2.1, "bonds": "Al at 1.75, Al at 1.78, Pd at 2.11 Å"}], "unpaired_electrons_tried_in_either_method": [1, 3], "starts": {"HSE06": 1, "r²SCAN": 14}, "largest_force_ev_per_angstrom": 0.011, "relaxed_positions_of_atoms_that_moved_over_0.15_angstrom": {"O48": [6.99, 5.65, 6.48], "O57": [7.83, 3.09, 6.63], "O102": [7.87, 8.13, 7.38], "O105": [7.28, 5.63, 3.65], "Pd110": [7.74, 4.4, 5.12]}}, {"charge": "−1", "unpaired_electrons": 0, "carriers": "on or beside the defect", "lowest_of_the_charges_tried_at_fermi_levels": "above 2.26 eV and below 3.94 eV", "formation_energy_in_r2scan_ev": 9.66, "correction_included_in_hse06_ev": -0.08, "bonds_of_the_added_Pd": "O at 1.96, O at 2.04, O at 2.06, O at 2.08 Å", "other_minima": [{"uncorrected_energy_over_this_in_hse06_ev": 0.14, "unpaired_electrons": 0}, {"uncorrected_energy_over_this_in_hse06_ev": 0.8, "unpaired_electrons": 2}], "unpaired_electrons_tried_in_either_method": [0, 2], "starts": {"HSE06": 4, "r²SCAN": 18}, "largest_force_ev_per_angstrom": 0.019, "relaxed_positions_of_atoms_that_moved_over_0.15_angstrom": {"Al3": [6.16, 9.77, 0.42], "Al5": [1.93, 4.56, 6.58], "Al6": [8.9, 10.08, 7.41], "Al7": [10.77, 7.19, 1.49], "Al8": [6.75, 7.37, 6.48], "Al9": [5.74, 5.77, 3.17], "Al10": [0.62, 8.7, 5.78], "Al11": [1.6, 10.13, 7.67], "Al16": [10.38, 11.18, 3.62], "Al17": [8.46, 7.91, 3.8], "Al18": [3.17, 6.05, 3.85], "Al19": [4.07, 3.65, 1.81], "Al21": [3.0, 0.57, 2.68], "Al25": [1.8, 8.87, 3.41], "Al26": [1.11, 4.57, 2.31], "Al27": [8.0, 8.23, 9.21], "Al29": [7.98, 6.01, 1.63], "Al30": [0.48, 6.03, 4.78], "Al31": [4.49, 8.71, 2.31], "Al32": [7.61, 0.19, 2.16], "Al33": [0.37, 9.81, 10.52], "Al34": [10.04, 4.54, 7.64], "Al43": [0.71, 1.78, 8.21], "O44": [4.69, 5.26, 4.58], "O45": [7.08, 8.17, 4.96], "O46": [6.39, 8.6, 9.82], "O47": [0.57, 9.78, 4.31], "O48": [7.25, 5.73, 6.66], "O49": [1.81, 0.94, 7.06], "O50": [0.48, 3.02, 1.95], "O52": [8.63, 4.51, 8.62], "O53": [5.86, 9.71, 2.14], "O54": [10.52, 4.48, 3.61], "O59": [2.98, 7.6, 8.97], "O62": [8.29, 6.82, 10.15], "O63": [7.74, 10.83, 6.28], "O64": [0.83, 3.37, 7.54], "O68": [5.63, 4.07, 2.42], "O69": [1.37, 2.12, 9.87], "O70": [0.52, 7.76, -0.14], "O72": [2.21, 5.8, 5.28], "O73": [5.28, 2.58, 4.47], "O74": [4.39, 7.17, 3.16], "O75": [9.23, 1.08, 2.52], "O77": [3.23, 9.82, 2.83], "O80": [7.05, 0.99, 8.52], "O81": [4.28, 8.22, 0.6], "O82": [9.46, 0.92, 7.8], "O84": [8.21, 9.75, 3.54], "O85": [2.47, 8.59, 5.16], "O86": [6.25, 6.43, 1.52], "O87": [0.41, 5.62, 1.17], "O88": [1.79, 10.13, 9.46], "O89": [9.89, 7.4, 4.83], "O90": [1.54, 6.98, 3.19], "O91": [11.35, 8.85, 1.67], "O92": [3.68, 1.85, 1.63], "O93": [5.32, 4.04, 7.16], "O94": [10.02, 11.19, 10.68], "O96": [3.37, 9.77, 7.53], "O97": [0.4, 5.75, 8.98], "O98": [4.68, 10.68, 9.68], "O99": [1.23, 11.66, 2.55], "O102": [7.85, 8.35, 7.47], "O103": [1.12, 8.16, 7.39], "O104": [0.03, 10.1, 6.74], "O105": [7.49, 5.93, 3.58], "O107": [8.98, 9.68, 9.17], "O108": [9.1, 7.29, 2.22], "O109": [10.55, 5.2, 6.17], "Pd110": [7.73, 4.51, 5.09]}}, {"charge": "−2", "unpaired_electrons": 1, "carriers": "on or beside the defect", "lowest_of_the_charges_tried_at_fermi_levels": "above 3.94 eV", "formation_energy_in_r2scan_ev": 12.79, "correction_included_in_hse06_ev": 0.32, "bonds_of_the_added_Pd": "O at 2.10, O at 2.20, O at 2.27, O at 2.29 Å", "atoms_with_most_spin": [{"atom": "Pd110", "spin": 0.78}], "other_minima": [{"uncorrected_energy_over_this_in_hse06_ev": 0.29, "unpaired_electrons": 1}], "unpaired_electrons_tried_in_either_method": [1, 3], "starts": {"HSE06": 2, "r²SCAN": 18}, "largest_force_ev_per_angstrom": 0.011, "relaxed_positions_of_atoms_that_moved_over_0.15_angstrom": {"Al3": [6.16, 9.79, 0.39], "Al5": [1.92, 4.56, 6.58], "Al6": [8.89, 10.09, 7.43], "Al7": [10.81, 7.18, 1.47], "Al8": [6.75, 7.4, 6.54], "Al9": [5.75, 5.81, 3.16], "Al10": [0.58, 8.7, 5.75], "Al11": [1.57, 10.13, 7.64], "Al12": [3.39, 9.36, 9.36], "Al16": [10.44, 11.21, 3.63], "Al17": [8.39, 7.84, 3.76], "Al18": [3.17, 6.05, 3.85], "Al19": [4.1, 3.65, 1.82], "Al21": [3.03, 0.57, 2.68], "Al25": [1.8, 8.87, 3.4], "Al26": [1.13, 4.56, 2.3], "Al27": [7.99, 8.24, 9.22], "Al29": [7.96, 6.07, 1.59], "Al30": [0.47, 6.02, 4.78], "Al31": [4.45, 8.7, 2.27], "Al32": [7.62, 0.18, 2.18], "Al33": [0.35, 9.79, 10.5], "Al34": [9.99, 4.49, 7.62], "Al40": [5.45, 6.98, 0.03], "Al43": [0.72, 1.77, 8.22], "O44": [4.7, 5.28, 4.57], "O45": [7.08, 8.17, 5.03], "O46": [6.37, 8.6, 9.81], "O47": [0.54, 9.77, 4.28], "O48": [7.23, 5.81, 6.91], "O49": [1.82, 0.94, 7.05], "O50": [0.48, 3.02, 1.96], "O51": [8.92, 2.26, 10.23], "O52": [8.65, 4.44, 8.7], "O53": [5.81, 9.71, 2.1], "O54": [10.55, 4.48, 3.61], "O57": [7.83, 3.01, 6.72], "O59": [2.96, 7.6, 8.92], "O62": [8.29, 6.82, 10.11], "O63": [7.75, 10.85, 6.28], "O64": [0.82, 3.35, 7.54], "O68": [5.66, 4.09, 2.44], "O69": [1.38, 2.11, 9.88], "O70": [0.53, 7.74, -0.16], "O72": [2.2, 5.81, 5.28], "O74": [4.38, 7.17, 3.14], "O75": [9.26, 1.04, 2.53], "O77": [3.24, 9.82, 2.85], "O80": [7.03, 0.89, 8.54], "O82": [9.5, 0.87, 7.86], "O84": [8.13, 9.7, 3.51], "O85": [2.45, 8.61, 5.16], "O86": [6.19, 6.39, 1.44], "O87": [0.45, 5.61, 1.14], "O88": [1.75, 10.14, 9.43], "O89": [9.87, 7.39, 4.8], "O90": [1.56, 6.98, 3.19], "O91": [11.41, 8.84, 1.63], "O92": [3.71, 1.85, 1.64], "O94": [10.02, 11.18, 10.72], "O96": [3.34, 9.78, 7.51], "O97": [0.37, 5.74, 8.94], "O98": [4.64, 10.67, 9.68], "O99": [1.27, 11.67, 2.55], "O102": [7.84, 8.43, 7.49], "O103": [1.07, 8.17, 7.37], "O104": [0.01, 10.12, 6.71], "O105": [7.47, 6.17, 3.46], "O107": [9.02, 9.66, 9.21], "O108": [9.15, 7.33, 2.15], "O109": [10.55, 5.17, 6.17], "Pd110": [7.77, 4.63, 5.13]}}, {"charge": "−3", "unpaired_electrons": 0, "carriers": "on or beside the defect", "formation_energy_in_r2scan_ev": 17.09, "correction_included_in_hse06_ev": 1.09, "bonds_of_the_added_Pd": "O at 2.03, O at 2.08, O at 2.31, Al at 2.60, Al at 2.70 Å", "other_minima": [{"uncorrected_energy_over_this_in_hse06_ev": 0.13, "unpaired_electrons": 0}, {"uncorrected_energy_over_this_in_hse06_ev": 0.17, "unpaired_electrons": 0}], "unpaired_electrons_tried_in_either_method": [0, 2], "starts": {"HSE06": 3, "r²SCAN": 16}, "largest_force_ev_per_angstrom": 0.055, "relaxed_positions_of_atoms_that_moved_over_0.15_angstrom": {"Al3": [6.33, 9.58, 0.43], "Al6": [9.02, 10.06, 7.41], "Al7": [10.12, 7.41, 0.91], "Al8": [7.95, 6.89, 6.24], "Al10": [0.89, 8.82, 5.89], "Al13": [1.11, 7.46, 8.72], "Al15": [7.57, 1.44, 6.92], "Al17": [8.74, 8.27, 3.68], "Al20": [3.82, 6.58, 7.99], "Al26": [1.06, 4.86, 2.35], "Al27": [7.82, 7.98, 8.78], "Al29": [7.83, 5.9, 1.92], "Al30": [0.37, 6.14, 4.86], "Al34": [9.93, 4.92, 7.49], "Al35": [4.95, 3.77, 5.6], "Al41": [7.04, 4.49, 7.87], "O45": [7.46, 8.16, 4.9], "O46": [6.35, 8.39, 9.74], "O47": [0.87, 10.04, 4.47], "O48": [7.24, 6.38, 7.8], "O52": [8.73, 4.47, 8.68], "O53": [5.93, 9.34, 2.12], "O54": [10.38, 4.6, 3.62], "O56": [8.21, 2.91, 3.73], "O57": [7.72, 3.17, 6.76], "O59": [2.84, 7.75, 8.92], "O64": [0.63, 3.7, 7.23], "O67": [3.05, 4.99, 7.98], "O70": [0.57, 8.25, -0.4], "O71": [4.58, 7.48, 6.78], "O73": [5.37, 2.47, 4.44], "O85": [2.57, 8.54, 5.11], "O89": [10.18, 7.74, 4.55], "O91": [11.06, 8.71, 1.79], "O93": [5.32, 4.17, 7.27], "O97": [0.37, 5.9, 8.96], "O100": [6.62, 0.43, 3.67], "O101": [4.86, 6.01, 9.28], "O102": [8.61, 8.3, 7.18], "O103": [1.08, 7.56, 7.03], "O104": [0.39, 10.04, 7.16], "O105": [7.28, 5.75, 3.6], "O107": [8.32, 9.83, 9.0], "O108": [8.83, 7.35, 2.2], "O109": [9.52, 5.8, 6.05], "Pd110": [7.51, 4.54, 5.21]}}]}